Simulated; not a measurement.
{"material": "amorphous Y₄₀Sc₂₉La₁₇Zr₁₄ oxide", "family": "amorphous high-κ oxides", "design": {"base": "Y", "second": "Zr", "second_percent": 14, "third": "Sc", "third_percent": 29, "fourth": "La", "fourth_percent": 17, "nitrogen": 0}, "nominal_atomic_percent": {"La": 6.61, "O": 61.09, "Sc": 11.28, "Y": 15.56, "Zr": 5.45}, "method": "One cell of this glass, which learned potentials quenched from the melt and DFT then relaxed. One cell's values scatter about the glass's. Springs kept the hot anions from pairing. So fast a quench leaves more disorder than a real glass has, and the composition may really crystallise or unmix. VASP then calculated the cells in r²SCAN+rVV10 at one k-point, without spin. A cell counts as relaxed if no force is over 0.15 eV/Å. A learned potential proposes how the ions follow a strain or a field, and directions in which it slides are pinned. That can leave one cell's modulus a fifth too high. The moduli are Voigt's averages, an upper bound. Neighbours are counted within 1.32 times the cation's usual distance to its three nearest anions, and their means are over the cations. The mean bond length averages each kind of bond's median. The formation energy is from the elements' crystals and molecules, whose runs had their own cutoff and k-meshes, with no correction. The electrons' responses are plain r²SCAN's. The spectrum is of independent electrons on a finer mesh, with the empty bands raised by HSE06's shift. Tauc's line is fitted where α is 30,000 to 200,000 per cm, and no gap is given where it ends well below the cells' lowest transitions. The index is at 633 nm, from ε∞ in a finite field, with that spectrum's dispersion.", "check_against_measurements": {"summary": "Against measurements on dense films and bulk glasses of oxides and oxynitrides, this method's mean error, and its root-mean-square error in a change, were: density 1% low and 5% (45 cases); Young's modulus 18% low and 21% (29 cases); index 1% high and 3% (34 cases); dielectric constant κ 3% low and 37% (76 cases); Tauc gap 13% low and 23% (31 cases, and 1 with no value). Over amorphous materials of all sorts, they were 1% high and 2% for 50 bond lengths, and 1% high and 13% for 53 coordination numbers. No formation energy or thermal conductivity was compared.", "properties": {"density": {"bar": "met", "least_change_taken_as_resolved": "12%"}, "Young's modulus": {"bar": "missed, with an error in a change of 21% (23% among films), against a bar of 11% and 64% for predicting no change", "least_change_taken_as_resolved": "26%"}, "refractive index": {"bar": "missed, with an error in a change of 4.1% among films, against a bar of 3.5% and 19% for predicting no change", "least_change_taken_as_resolved": "7%"}, "dielectric constant κ": {"bar": "missed, with an error in a change of 37% (45% among films), against a bar of 15% and 90% for predicting no change", "least_change_taken_as_resolved": "57%"}, "Tauc gap": {"bar": "missed, with an error in a change of 23%, against a bar of 9% and 39% for predicting no change", "least_change_taken_as_resolved": "26%"}, "mean bond length": {"bar": "missed, with an error in a change of 2.7% among films, against a bar of 2% and 22% for predicting no change", "least_change_taken_as_resolved": "4%"}, "mean coordination number": {"bar": "missed, with an error in a change of 13% (15% among films), against a bar of 10% and 69% for predicting no change", "least_change_taken_as_resolved": "17%"}}}, "atoms_in_the_cell": {"La": 7, "O": 63, "Sc": 11, "Y": 16, "Zr": 6}, "density_g_per_cm3": 5.061, "youngs_modulus_gpa": 103.274, "mean_coordination": 6.125, "mean_bond_length_angstrom": 2.249, "formation_energy_ev_per_atom": -3.753, "bulk_modulus_gpa": 104.489, "shear_modulus_gpa": 38.672, "failures": [], "structure_from_the_learned_potential": {"cubic_cell_side_angstrom": 11.349, "positions_angstrom": {"La": [[6.399, 5.393, 3.174], [4.688, 11.07, 0.315], [3.553, 7.138, 2.171], [3.323, 6.166, 8.835], [6.483, 0.214, 6.096], [1.642, 7.281, 5.405], [10.023, 2.792, 9.157]], "O": [[0.633, 4.579, 8.842], [2.113, 10.416, 8.409], [5.816, 5.039, 5.412], [2.123, 11.324, 5.506], [7.841, 6.715, 10.86], [10.923, 5.103, 1.531], [1.625, 7.496, 9.355], [7.417, 9.109, 10.314], [6.1, 2.404, 5.303], [1.589, 7.684, 0.858], [11.307, 3.141, 3.288], [1.54, 6.141, 3.346], [4.391, 0.404, 7.274], [9.199, 3.912, 11.258], [9.971, 7.832, 1.182], [4.005, 4.902, 2.789], [5.458, 6.875, 9.442], [5.013, 7.537, 4.068], [6.276, 3.451, 1.988], [6.706, 0.6, 1.136], [1.71, 8.95, 3.677], [7.212, 6.612, 7.249], [5.656, 11.3, 9.553], [5.591, 6.387, 1.118], [8.957, 4.728, 8.21], [8.581, 6.112, 2.681], [0.02, 1.818, 11.296], [7.707, 9.14, 2.159], [5.892, 3.827, 10.533], [1.513, 0.496, 2.935], [8.238, 10.505, 7.429], [10.491, 9.806, 2.937], [3.986, 1.594, 2.236], [4.058, 8.968, 10.375], [0.267, 7.012, 7.119], [10.456, 6.447, 10.412], [0.447, 4.346, 5.534], [6.04, 9.119, 6.862], [3.231, 2.731, 7.751], [9.385, 10.534, 0.0], [9.017, 1.931, 1.858], [0.606, 1.93, 7.19], [1.915, 3.666, 1.22], [1.787, 10.849, 0.036], [9.109, 2.192, 6.762], [0.02, 9.781, 6.314], [4.892, 11.171, 4.192], [9.552, 8.085, 8.414], [10.525, 0.7, 4.788], [3.795, 1.924, 10.877], [5.022, 9.041, 1.489], [7.894, 8.346, 4.949], [11.278, 9.272, 10.05], [3.158, 5.165, 6.479], [3.488, 7.921, 7.118], [3.197, 5.578, 11.054], [10.713, 7.406, 4.088], [5.862, 3.784, 7.773], [10.178, 0.442, 9.053], [3.145, 2.654, 4.925], [7.714, 1.939, 9.607], [8.997, 4.054, 4.7], [7.449, 11.341, 3.963]], "Sc": [[0.407, 8.782, 8.092], [11.16, 11.201, 10.68], [1.988, 8.955, 10.686], [10.578, 3.015, 1.396], [0.361, 8.109, 2.423], [10.493, 2.691, 5.128], [8.983, 8.083, 3.206], [9.24, 5.832, 0.718], [3.196, 0.832, 3.991], [1.488, 3.821, 7.146], [10.49, 6.062, 8.46]], "Y": [[4.346, 9.685, 8.278], [6.06, 9.405, 3.463], [7.737, 3.929, 6.394], [4.282, 3.947, 0.751], [7.487, 2.624, 0.358], [10.115, 0.181, 6.884], [10.492, 5.308, 3.721], [6.992, 5.325, 9.283], [1.056, 5.601, 11.295], [8.763, 11.114, 2.15], [2.081, 4.028, 3.437], [7.913, 11.142, 9.623], [6.079, 1.582, 3.117], [5.135, 2.154, 9.166], [2.053, 1.502, 0.94], [5.26, 7.07, 6.15]], "Zr": [[0.524, 10.624, 4.251], [9.403, 8.41, 10.649], [5.972, 7.855, 11.165], [8.009, 8.418, 6.952], [4.522, 3.604, 6.145], [2.365, 0.735, 7.285]]}}, "structure_relaxed_by_dft": {"cubic_cell_side_angstrom": 11.34, "positions_angstrom": {"La": [[6.388, 5.402, 3.171], [4.687, 11.046, 0.3], [3.542, 7.137, 2.167], [3.316, 6.184, 8.84], [6.494, 0.215, 6.093], [1.647, 7.262, 5.402], [10.029, 2.781, 9.149]], "O": [[0.62, 4.579, 8.847], [2.084, 10.462, 8.394], [5.814, 5.031, 5.41], [2.113, 11.321, 5.501], [7.832, 6.717, 10.849], [10.908, 5.11, 1.541], [1.584, 7.481, 9.332], [7.393, 9.112, 10.33], [6.099, 2.407, 5.3], [1.581, 7.661, 0.837], [11.302, 3.123, 3.291], [1.519, 6.149, 3.299], [4.378, 0.454, 7.247], [9.198, 3.915, 11.251], [9.966, 7.822, 1.197], [3.995, 4.889, 2.798], [5.465, 6.848, 9.401], [5.014, 7.516, 4.076], [6.287, 3.455, 1.987], [6.69, 0.6, 1.137], [1.723, 8.929, 3.651], [7.237, 6.584, 7.235], [5.65, 11.299, 9.52], [5.588, 6.369, 1.105], [8.961, 4.71, 8.205], [8.574, 6.114, 2.691], [0.007, 1.807, 11.287], [7.709, 9.138, 2.16], [5.884, 3.809, 10.529], [1.521, 0.49, 2.926], [8.232, 10.497, 7.422], [10.477, 9.775, 2.939], [3.968, 1.642, 2.249], [4.039, 8.934, 10.34], [0.25, 6.982, 7.101], [10.441, 6.451, 10.418], [0.508, 4.387, 5.491], [6.033, 9.107, 6.879], [3.209, 2.771, 7.775], [9.383, 10.531, 0.005], [9.014, 1.928, 1.861], [0.576, 1.995, 7.102], [1.878, 3.662, 1.216], [1.798, 10.83, 0.044], [9.079, 2.156, 6.753], [0.027, 9.748, 6.283], [4.891, 11.157, 4.171], [9.554, 8.092, 8.423], [10.535, 0.696, 4.77], [3.791, 1.909, 10.878], [5.018, 9.03, 1.482], [7.881, 8.358, 4.946], [11.271, 9.261, 10.056], [3.178, 5.197, 6.477], [3.466, 7.949, 7.101], [3.195, 5.561, 11.051], [10.71, 7.391, 4.107], [5.852, 3.784, 7.777], [10.201, 0.421, 9.023], [3.123, 2.652, 4.951], [7.736, 1.938, 9.598], [9.034, 4.045, 4.739], [7.451, 11.337, 3.974]], "Sc": [[0.361, 8.757, 8.082], [11.157, 11.188, 10.668], [1.963, 8.939, 10.674], [10.573, 3.017, 1.395], [0.374, 8.053, 2.425], [10.545, 2.681, 5.155], [8.994, 8.087, 3.221], [9.228, 5.837, 0.73], [3.19, 0.832, 3.994], [1.496, 3.865, 7.133], [10.482, 6.05, 8.465]], "Y": [[4.317, 9.701, 8.249], [6.052, 9.389, 3.463], [7.737, 3.914, 6.397], [4.281, 3.929, 0.764], [7.488, 2.615, 0.357], [10.104, 0.168, 6.86], [10.481, 5.292, 3.73], [7.004, 5.296, 9.284], [1.044, 5.575, 11.272], [8.772, 11.107, 2.165], [2.075, 4.028, 3.441], [7.914, 11.128, 9.612], [6.079, 1.589, 3.118], [5.115, 2.152, 9.16], [2.046, 1.498, 0.947], [5.249, 7.05, 6.166]], "Zr": [[0.532, 10.595, 4.245], [9.396, 8.405, 10.66], [5.958, 7.842, 11.137], [8.001, 8.406, 6.948], [4.523, 3.604, 6.147], [2.35, 0.78, 7.266]]}}, "run_times": ["melt and quench on the learned potential PET-MAD-S 1.6 (with VASP's single points, to correct its pressure), 6 runs (98 to 103 atoms): 8,145 to 11,873 s each on 4 vCPUs (AMD EPYC).", "r²SCAN+rVV10 relaxation in VASP, 6 runs (98 to 103 atoms): 359 to 1,329 s each on 16 vCPUs (AMD EPYC, Intel Xeon).", "r²SCAN response to a field in VASP, 4 runs (98 to 103 atoms): 2,494 to 3,996 s each on 16 vCPUs (AMD EPYC, Intel Xeon).", "r²SCAN+rVV10 force constants in VASP, 4 runs (98 to 103 atoms): 681 to 1,129 s each on 16 vCPUs (AMD EPYC).", "r²SCAN+rVV10 elastic constants in VASP, 6 runs (98 to 103 atoms): 1,242 to 2,052 s each on 16 vCPUs (AMD EPYC).", "HSE06 levels in VASP, 4 runs (98 to 103 atoms): 487 to 690 s each on 16 vCPUs (AMD EPYC).", "r²SCAN optical spectrum in VASP, 4 runs (98 to 103 atoms): 943 to 1,563 s each on 16 vCPUs (AMD EPYC, Intel Xeon)."]}